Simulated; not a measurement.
{"material": "Ag(001) on Mg₂SiO₄(100) (olivine structure)", "family": "metal films on oxides and halides", "design": {"metal": "Ag(001)", "substrate": "Mg2SiO4(100)"}, "interface": "Ag(001) on Mg₂SiO₄(100) (olivine structure)", "metal_structure": "fcc", "model": "A clean film on a clean face, at 0 K. It is strained to a common cell with at least six of its atoms to a layer, and never to a smaller one or a multiple of that, even where the two lattices match, so it usually meets the face at many different sites. The work of adhesion is the work to part them, or twice the metal's surface energy if that is less. The contact angle follows from it by the Young–Dupré equation.", "method": "r²SCAN+rVV10 with PAW at 450 eV, in the DFT code. The learned potential PET-MAD searched for the face's reconstruction and the film's placing, and DFT relaxed the lowest that it found, with the ceramic's lower half held and the film's outer layers rigid. There is no dipole correction. Each material's crystal and surface energy, and an insulator's band edges, were calculated once beforehand, and aren't among this design's timed runs.", "check_against_measurements": {"summary": "The work of adhesion was compared with published wetting, mostly read at second hand (Harding 1970, Ogino 1973, Li 1992, Gladkikh 2015, and others). Nearly all is of liquid drops, whose works were divided by 0.78, the median ratio of the liquids' measured tensions to the calculated surface energies. On 46 pairs, changes were 0.73 J/m² off, against 0.84 for predicting none, but changes of substrate alone were no better than predicting none, and Fe, Co and Ni on silica came out about 1 J/m² too low. So the least change is supported only for a change of metal. A single contact angle, fitted to all pairs, does better, at 0.60. Pairs that reacted in the laboratory were left out, though some are allowed here, such as Ti on MgO. The angle was not scored, and the height and the barrier are unchecked. Three pairs that were found later, on Y₂O₃ and BaTiO₃, were missed by 0.4 to 0.6 J/m², and leave those figures nearly as they are. Only 16 of the listed crystals were compared, so the rest are unchecked, as are films of Sb, Bi and compounds.", "properties": {"work of adhesion": {"bar": "missed, with an error in a change of 0.73 J/m² where at most 0.45 was allowed, and 73% of signs right where 80% were needed", "least_change_taken_as_resolved": "0.8 J/m²"}}, "failed": {"a work of adhesion's change between two substrates": "an error in a change of 0.68 J/m², against a bar of 0.45 and 0.60 for predicting no change"}}, "work_of_adhesion_J_per_m2": 0.85, "work_to_part_J_per_m2": 0.85, "work_to_part_before_sides_relax_J_per_m2": 0.94, "work_to_part_by_PET_MAD_J_per_m2": 0.55, "given_back_as_sides_relax_J_per_m2": {"film": 0.02, "ceramic": 0.06}, "contact_angle_degrees": 110, "metal_surface_energy_J_per_m2": 1.29, "ceramic_surface_energy_mean_of_both_faces_J_per_m2": 1.37, "first_layer_above_highest_ceramic_atom_angstrom": 2.12, "first_layer_to_nearest_ceramic_atom": {"Ag–Mg": {"least_angstrom": 2.75, "mean_angstrom": 2.96, "film_atoms": 10, "film_atoms_near_the_least": 8, "near_means_within_angstrom": 0.35}, "Ag–O": {"least_angstrom": 2.45, "mean_angstrom": 2.83, "film_atoms": 10, "film_atoms_near_the_least": 6, "near_means_within_angstrom": 0.35}, "Ag–Si": {"least_angstrom": 3.53, "mean_angstrom": 3.73, "film_atoms": 10, "film_atoms_near_the_least": 8, "near_means_within_angstrom": 0.35}}, "in_the_top_angstrom_of_a_cell_of_the_bare_face": "1 Mg, 2 O and 1 Si", "area_angstrom2": 84.7, "film_principal_strains": [0.0334, -0.0124], "angle_as_laid_between_film_shortest_in_plane_bond_and_face_shortest_repeat_degrees": 0.0, "k_mesh": [4, 2, 1], "electron_barrier_with_HSE06_edges_eV": 3.43, "ceramic_HSE06_gap_on_its_mesh_eV": 6.75, "barrier_range_over_the_middle_atoms_eV": 0.27, "barrier_definition": "The bulk's HSE06 conduction edge, lined up on the electrostatic potential at the slab's middle atoms, less the slab's r²SCAN+rVV10 Fermi level. The range is the span of those atoms' line-ups. That span is between single sites of a thin, relaxed slab, and isn't the mean's error. In 173 test designs the innermost atoms alone moved the mean by at most about 0.25 eV.", "bulk_HSE06_and_r2SCAN_edges_seconds_on_16_CPUs": 66, "crystals": ["Mg₂SiO₄ is indexed in Pnma, with a = 10.146 Å, b = 5.956 Å, c = 4.743 Å, as DFT relaxed it. It started from the Crystallography Open Database's entry 9014297, which PET-MAD relaxed first."], "structure_relaxed_by_PET_MAD": {"cell_angstrom": [[-5.956, 0.0, 0.0], [0.0, -14.23, 0.0], [0.0, 0.0, 28.308]], "elements": ["Mg", "Mg", "Mg", "O", "O", "O", "O", "O", "O", "Si", "Si", "Si", "O", "O", "O", "O", "O", "O", "Mg", "Mg", "Mg", "Mg", "Mg", "Mg", "O", "O", "O", "O", "O", "O", "Si", "Si", "Si", "O", "O", "O", "O", "O", "O", "Mg", "Mg", "Mg", "Mg", "Mg", "Mg", "O", "O", "O", "O", "O", "O", "Si", "Si", "Si", "O", "O", "O", "O", "O", "O", "Mg", "Mg", "Mg", "Mg", "Mg", "Mg", "O", "O", "O", "O", "O", "O", "Si", "Si", "Si", "O", "O", "O", "O", "O", "O", "Mg", "Mg", "Mg", "Ag", "Ag", "Ag", "Ag", "Ag", "Ag", "Ag", "Ag", "Ag", "Ag", "Ag", "Ag", "Ag", "Ag", "Ag", "Ag", "Ag", "Ag", "Ag", "Ag", "Ag", "Ag", "Ag", "Ag", "Ag", "Ag", "Ag", "Ag", "Ag", "Ag", "Ag", "Ag", "Ag", "Ag", "Ag", "Ag", "Ag", "Ag", "Ag", "Ag"], "positions_angstrom": [[-1.492, -6.914, 5.5], [-1.492, -2.17, 5.5], [-1.492, -11.657, 5.5], [-3.137, -6.077, 5.678], [-3.137, -1.334, 5.678], [-3.137, -10.82, 5.678], [-5.801, -6.078, 5.678], [-5.801, -1.334, 5.678], [-5.801, -10.821, 5.678], [-4.469, -6.73, 6.356], [-4.469, -1.987, 6.356], [-4.469, -11.473, 6.356], [-4.469, -8.321, 6.511], [-4.469, -3.578, 6.511], [-4.469, -13.064, 6.511], [-1.491, -8.232, 6.859], [-1.491, -3.488, 6.859], [-1.491, -12.975, 6.859], [-5.908, -9.463, 7.341], [-5.908, -4.72, 7.341], [-5.908, -14.206, 7.341], [-3.03, -9.463, 7.342], [-3.03, -4.72, 7.342], [-3.03, -14.206, 7.342], [-4.469, -6.024, 7.875], [-4.469, -1.28, 7.875], [-4.469, -10.767, 7.875], [-1.491, -5.875, 8.245], [-1.491, -1.132, 8.245], [-1.491, -10.618, 8.245], [-1.49, -7.482, 8.363], [-1.49, -2.739, 8.363], [-1.49, -12.225, 8.363], [-2.788, -8.188, 9.05], [-2.788, -3.445, 9.05], [-2.788, -12.931, 9.05], [-0.193, -8.188, 9.05], [-0.193, -3.444, 9.05], [-0.193, -12.931, 9.05], [-4.467, -7.156, 9.618], [-4.467, -2.413, 9.618], [-4.467, -11.899, 9.618], [-1.489, -4.779, 10.221], [-1.488, -0.047, 10.211], [-1.489, -9.524, 10.208], [-3.168, -5.811, 10.769], [-3.168, -1.078, 10.763], [-3.169, -10.555, 10.743], [-5.764, -5.811, 10.767], [-5.762, -1.077, 10.762], [-5.763, -10.555, 10.742], [-4.466, -5.103, 11.463], [-4.465, -0.363, 11.451], [-4.466, -9.847, 11.438], [-4.465, -8.239, 11.531], [-4.465, -3.493, 11.55], [-4.464, -12.983, 11.52], [-1.488, -8.405, 11.94], [-1.486, -3.661, 11.963], [-1.486, -13.159, 11.94], [-0.028, -7.111, 12.485], [-0.027, -2.353, 12.497], [-0.03, -11.85, 12.45], [-2.946, -7.11, 12.483], [-2.944, -2.353, 12.494], [-2.941, -11.849, 12.446], [-4.466, -5.854, 12.959], [-4.464, -1.087, 12.959], [-4.464, -10.607, 12.926], [-1.488, -5.978, 13.33], [-1.488, -1.215, 13.334], [-1.487, -10.729, 13.28], [-1.485, -9.142, 13.441], [-1.486, -4.385, 13.468], [-1.484, -13.85, 13.462], [-2.832, -8.507, 14.12], [-2.836, -3.736, 14.138], [-2.826, -13.184, 14.128], [-0.137, -8.506, 14.116], [-0.136, -3.737, 14.14], [-0.141, -13.185, 14.126], [-4.464, -9.457, 14.451], [-4.464, -4.707, 14.507], [-4.462, -14.115, 14.472], [-5.97, -23.292, 16.744], [-5.916, -20.458, 16.708], [-5.957, -17.585, 16.649], [-5.946, -14.779, 16.793], [-5.934, -26.137, 16.566], [-8.886, -23.288, 16.739], [-8.932, -20.454, 16.706], [-8.897, -17.582, 16.645], [-8.915, -14.777, 16.794], [-8.916, -26.136, 16.554], [-7.428, -24.75, 18.683], [-7.425, -21.868, 18.732], [-7.424, -19.026, 18.69], [-7.428, -16.212, 18.728], [-7.425, -13.307, 18.704], [-4.445, -24.742, 18.653], [-4.446, -21.883, 18.732], [-4.446, -19.018, 18.684], [-4.449, -16.213, 18.719], [-4.448, -13.308, 18.702], [-5.935, -23.3, 20.77], [-5.935, -20.454, 20.77], [-5.935, -17.608, 20.77], [-5.935, -14.762, 20.77], [-5.935, -26.146, 20.77], [-8.913, -23.3, 20.77], [-8.913, -20.454, 20.77], [-8.913, -17.608, 20.77], [-8.913, -14.762, 20.77], [-8.913, -26.146, 20.77], [-7.424, -24.723, 22.808], [-7.424, -21.877, 22.808], [-7.424, -19.031, 22.808], [-7.424, -16.185, 22.808], [-7.424, -13.339, 22.808], [-4.446, -24.723, 22.808], [-4.446, -21.877, 22.808], [-4.446, -19.031, 22.808], [-4.446, -16.185, 22.808], [-4.446, -13.339, 22.808]]}, "structure_relaxed_by_DFT": {"cell_angstrom": [[-5.956, 0.0, 0.0], [0.0, -14.23, 0.0], [0.0, 0.0, 28.308]], "elements": ["Mg", "Mg", "Mg", "O", "O", "O", "O", "O", "O", "Si", "Si", "Si", "O", "O", "O", "O", "O", "O", "Mg", "Mg", "Mg", "Mg", "Mg", "Mg", "O", "O", "O", "O", "O", "O", "Si", "Si", "Si", "O", "O", "O", "O", "O", "O", "Mg", "Mg", "Mg", "Mg", "Mg", "Mg", "O", "O", "O", "O", "O", "O", "Si", "Si", "Si", "O", "O", "O", "O", "O", "O", "Mg", "Mg", "Mg", "Mg", "Mg", "Mg", "O", "O", "O", "O", "O", "O", "Si", "Si", "Si", "O", "O", "O", "O", "O", "O", "Mg", "Mg", "Mg", "Ag", "Ag", "Ag", "Ag", "Ag", "Ag", "Ag", "Ag", "Ag", "Ag", "Ag", "Ag", "Ag", "Ag", "Ag", "Ag", "Ag", "Ag", "Ag", "Ag", "Ag", "Ag", "Ag", "Ag", "Ag", "Ag", "Ag", "Ag", "Ag", "Ag", "Ag", "Ag", "Ag", "Ag", "Ag", "Ag", "Ag", "Ag", "Ag", "Ag"], "positions_angstrom": [[-1.492, -6.914, 5.5], [-1.492, -2.17, 5.5], [-1.492, -11.657, 5.5], [-3.137, -6.077, 5.678], [-3.137, -1.334, 5.678], [-3.137, -10.82, 5.678], [-5.801, -6.078, 5.678], [-5.801, -1.334, 5.678], [-5.801, -10.821, 5.678], [-4.469, -6.73, 6.356], [-4.469, -1.987, 6.356], [-4.469, -11.473, 6.356], [-4.469, -8.321, 6.511], [-4.469, -3.578, 6.511], [-4.469, -13.064, 6.511], [-1.491, -8.232, 6.859], [-1.491, -3.488, 6.859], [-1.491, -12.975, 6.859], [-5.908, -9.463, 7.341], [-5.908, -4.72, 7.341], [-5.908, -14.206, 7.341], [-3.03, -9.463, 7.342], [-3.03, -4.72, 7.342], [-3.03, -14.206, 7.342], [-4.469, -6.024, 7.875], [-4.469, -1.28, 7.875], [-4.469, -10.767, 7.875], [-1.491, -5.875, 8.245], [-1.491, -1.132, 8.245], [-1.491, -10.618, 8.245], [-1.49, -7.482, 8.363], [-1.49, -2.739, 8.363], [-1.49, -12.225, 8.363], [-2.788, -8.188, 9.05], [-2.788, -3.445, 9.05], [-2.788, -12.931, 9.05], [-0.193, -8.188, 9.05], [-0.193, -3.444, 9.05], [-0.193, -12.931, 9.05], [-4.467, -7.156, 9.618], [-4.467, -2.413, 9.618], [-4.467, -11.899, 9.618], [-1.488, -4.778, 10.2], [-1.488, -0.046, 10.192], [-1.488, -9.522, 10.187], [-3.165, -5.811, 10.767], [-3.165, -1.077, 10.764], [-3.166, -10.556, 10.739], [-5.766, -5.811, 10.767], [-5.766, -1.077, 10.765], [-5.766, -10.555, 10.74], [-4.465, -5.106, 11.457], [-4.466, -0.367, 11.447], [-4.466, -9.852, 11.429], [-4.466, -8.244, 11.538], [-4.465, -3.496, 11.554], [-4.466, -12.986, 11.524], [-1.488, -8.404, 11.936], [-1.487, -3.66, 11.96], [-1.488, -13.161, 11.935], [-0.032, -7.107, 12.465], [-0.031, -2.35, 12.48], [-0.035, -11.848, 12.425], [-2.942, -7.107, 12.464], [-2.944, -2.351, 12.479], [-2.94, -11.848, 12.425], [-4.465, -5.862, 12.95], [-4.465, -1.091, 12.956], [-4.465, -10.616, 12.916], [-1.487, -5.979, 13.33], [-1.487, -1.212, 13.339], [-1.488, -10.728, 13.275], [-1.487, -9.139, 13.432], [-1.486, -4.385, 13.459], [-1.487, -13.845, 13.455], [-2.827, -8.502, 14.122], [-2.834, -3.737, 14.139], [-2.824, -13.173, 14.127], [-0.146, -8.502, 14.121], [-0.138, -3.738, 14.138], [-0.148, -13.173, 14.125], [-4.464, -9.445, 14.407], [-4.464, -4.717, 14.48], [-4.464, -14.103, 14.442], [-5.986, -23.29, 16.663], [-5.926, -20.459, 16.618], [-5.978, -17.578, 16.559], [-5.948, -14.78, 16.725], [-5.948, -26.141, 16.457], [-8.878, -23.29, 16.658], [-8.935, -20.459, 16.615], [-8.888, -17.578, 16.557], [-8.913, -14.78, 16.72], [-8.916, -26.141, 16.454], [-7.432, -24.757, 18.581], [-7.432, -21.864, 18.633], [-7.431, -19.027, 18.59], [-7.431, -16.212, 18.633], [-7.431, -13.305, 18.608], [-4.452, -24.746, 18.531], [-4.452, -21.883, 18.626], [-4.452, -19.018, 18.564], [-4.452, -16.217, 18.614], [-4.452, -13.303, 18.594], [-5.941, -23.302, 20.628], [-5.941, -20.456, 20.628], [-5.941, -17.611, 20.628], [-5.941, -14.765, 20.628], [-5.941, -26.148, 20.628], [-8.918, -23.302, 20.628], [-8.918, -20.456, 20.628], [-8.918, -17.611, 20.628], [-8.918, -14.765, 20.628], [-8.918, -26.148, 20.628], [-7.43, -24.725, 22.666], [-7.43, -21.88, 22.666], [-7.43, -19.034, 22.666], [-7.43, -16.188, 22.666], [-7.43, -13.342, 22.666], [-4.452, -24.725, 22.666], [-4.452, -21.88, 22.666], [-4.452, -19.034, 22.666], [-4.452, -16.188, 22.666], [-4.452, -13.342, 22.666]]}, "run_times": ["search of a film's placings with PET-MAD (124 atoms): 108 s on 16 vCPUs (AMD EPYC).", "r²SCAN+rVV10 relaxation of a slab, 5 runs (40 to 124 atoms): 49 to 190 s each on 16 vCPUs (AMD EPYC, Intel Xeon).", "r²SCAN+rVV10 levels of a slab (124 atoms): 69 s on 16 vCPUs (Intel Xeon)."]}